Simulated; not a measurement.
{"formula": "La2RhGa5", "space_group": "Cmcm", "property": "optical response and colour of a metal", "method": {"name": "r²SCAN", "program": "dft", "known_error": "In our tests on 21 metals, its reflectance near 633 nm missed the measured one by 4 percentage points in the median, but by 19 to 28 in copper, TiN and AuAl₂, and in an earlier test by 38 in VN."}, "notes": ["The spectrum is that of independent particles, without local fields or spin–orbit coupling. The free electrons' damping isn't calculated, but taken as 0.1 eV. The transitions between bands are smeared by 0.1 eV, and their lifetimes, which would smooth peaks and dips, are left out.", "A reflectance is a flat surface's at normal incidence, and the colour is that of its mirror reflection in daylight. They and ε are means over polarisations. The film is free-standing and has that mean ε, and the sunlight is AM1.5G. The sphere is far smaller than the wavelength, and a value for a range is a mean over photon energy.", "r²SCAN misplaces the f levels of La, so the transitions from or to them are unreliable.", "The lowest plasmon is taken as the first energy at which ε₁ rises through zero with an ε₂ under 2, or under 5 if that zero is sharp. The strongest peak of energy loss can lie far higher. Over 8 eV ε₁ often grazes zero, so the plasmon can be many eV wide, and another zero could have counted. Its energy hasn't been tested against measurement."], "structure": {"cell": {"a": 4.337, "b": 17.004, "c": 9.085}, "sites": [["La", "4a", 0, 0, 0], ["La", "4c", 0, 0.198, 0.25], ["Rh", "4c", 0, 0.5602, 0.25], ["Ga", "4c", 0, 0.4155, 0.25], ["Ga", "8f", 0, 0.1863, 0.6097], ["Ga", "8f", 0, 0.3559, 0.5219]], "relaxed_in": "r²SCAN", "starting_structure": "a calculated one from the Alexandria database"}, "values": {"unscreened_plasma_energy_of_free_electrons_eV": 2.74, "least_unscreened_plasma_energy_over_polarisations_eV": 2.1, "polarisation_of_plasmon_and_onset": "along a", "lowest_plasmon_eV": 13.3, "interband_onset_eV": null, "reflectance_percent": {"450 nm": 56, "550 nm": 55, "633 nm": 59, "650 nm": 60}, "permittivity_at_633_nm": {"ε1": -3.0, "ε2": 24}, "interband_ε2": {"0.5 eV": 71, "0.75 eV": 59, "1 eV": 49, "1.25 eV": 40, "1.5 eV": 33, "2 eV": 23, "3 eV": 18, "5 eV": 7.4}, "plasmonic_quality_−ε1/ε2_at_633_nm": 0.12, "colour_CIELAB": {"L*": 80, "a*": 2, "b*": 0, "C*": 2}, "sunlight_absorbed_by_an_opaque_piece_percent": 39, "daylight_through_a_10_nm_film_percent": 20, "width_of_hyperbolic_range_eV": 0.0, "absorption_of_a_small_sphere_in_water_um2_per_um3": {"400 to 700 nm": 12, "700 to 1350 nm": 4.0}, "mean_interband_ε2_from_800_to_2500_nm": 49}, "ground_state": {"method": "r²SCAN", "program": "dft", "energy_above_hull_meV_per_atom": 120, "magnetic_order": "none"}, "notes_on_the_results": {"notes": ["The free electrons' plasma energy is 2.74 eV (3.4 along a, 2.1 along b and 2.5 along c). The plasmon is given for light polarised along a, where the crystal conducts best. That polarisation's ε₁ first rises through zero at 0.58 eV, but with an ε₂ of 50 that is too damped to count as a plasmon. The lowest zero that is sharp, or has little loss, is the plasmon at 13.30 eV.", "For light polarised along a, the ε₂ of the transitions between bands is already over 1 at 0.3 eV, the lowest energy that is looked at, so no onset is given. A clear window, in which it stays under 1 just above the plasmon, is looked for only where the plasmon lies under 5 eV.", "At 633 nm, by axis, ε is −1.5 + 23i along a, −7.6 + 23i along b and 0.17 + 26i along c. Depending on the polarisation, it reflects 57% along a, 63% along b and 57% along c, a contrast of 6 points.", "The absorption of a small sphere of it in water has no strong, clear peak between 0.5 and 5 eV, but rises to 68 μm² per μm³ by 5 eV. The sphere's plasmon needs ε₁ near −3.5 and a small ε₂.", "From 0.3 eV, the lowest energy that is looked at, to 2.03 eV, ε₁ is negative for one polarisation and positive for another, and that is the widest of several such stretches. But to count as hyperbolic it has to be larger in size than ε₂ in both, and no such range is 0.05 eV wide. Within that stretch it comes nearest at 0.34 eV, where ε is −40 + 80i along a, 34 + 70i along b and 27 + 136i along c."]}, "run_times": {"this_property": ["r²SCAN single point with independent-particle optics (16 atoms, 192 k-points, 96-point k-mesh for the optics, 260 bands, k·p interpolation between the k-points): 99 s on 16 vCPUs (Intel Xeon)."]}}